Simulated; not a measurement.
{"formula": "MgO", "space_group": "Pm-3m", "property": "refractive index and optical absorption", "method": {"name": "r²SCAN by independent particles, moved to HSE06's gap, without excitons, local fields, phonons or spin–orbit coupling", "program": "dft", "known_error": "In our tests on 54 crystals with direct gaps over 1.2 eV, it missed the refractive index measured below the gap by 3% on average, while Abbe numbers were about a quarter too high, and absorption near the edge was often only half the measured."}, "notes": ["The onsets rest on HSE06's gap, which is too narrow in such oxides, and leave out excitons, which lower a real edge and so take back some of that error: little of it in MgO, and more than all of it in cubic Li₂O.", "The remaining notes are on the crystal's structure and ground state.", "The gap in r²SCAN is typically 20 to 30% too narrow, by our tests."], "values": {"refractive_index_at_long_wavelengths": 1.8, "electronic_permittivity": 3.24, "refractive_index_at_589_nm": 1.82, "abbe_number": 49, "onset_of_direct_absorption_at_1_per_μm_eV": 5.29, "onset_above_band_gap_eV": 1.1, "onset_of_direct_absorption_at_10_per_μm_eV": 5.8, "direct_absorption_at_589_nm_per_μm": 0, "efficiency_of_an_ideal_solar_cell_0.5_μm_thick_by_direct_absorption_percent": 0.0}, "measured": ["Measured on MgO (rocksalt, Fm-3m): electronic permittivity 2.94.", "Measured on MgO (rocksalt, Fm-3m): electronic permittivity 2.95 (single crystal, 295 K, infrared reflectance).", "Measured on MgO (periclase, Fm-3m): refractive index 1.73 (single crystal, visible).", "Measured on MgO (Fm-3m): refractive index 1.74 (mean index).", "Measured on MgO (Fm-3m): refractive index 1.71 (infrared, 1-5 um)."], "structure": {"cell": {"a": 2.623}, "sites": [["Mg", "1a", 0, 0, 0], ["O", "1b", 0.5, 0.5, 0.5]], "relaxed_in": "r²SCAN", "starting_structure": "a calculated one from the Open Quantum Materials Database"}, "ground_state": {"method": "r²SCAN", "program": "dft", "energy_above_hull_meV_per_atom": 810, "magnetic_order": "none"}, "notes_on_the_results": {"notes": ["Every transition is moved up by 0.75 eV, which makes the least direct gap 5.29 eV, as in HSE06. The band gap in HSE06 is 4.19 eV, and without phonons nothing is absorbed between the two.", "The transition across r²SCAN's least direct gap, at Γ, is allowed: its Kane energy 2|p|²/m is 12.08 eV, as a mean over polarisations. That is summed over the 3 transitions within about 0.03 eV of the lowest.", "Up to 12 eV, the mean ε₂, smoothed by 0.1 eV, has a peak of 2.9 at 9.4 eV.", "The remaining notes are on the crystal's structure and ground state.", "The crystal lies 810 meV per atom above another structure of this formula, a measured one (COD 9006768) in space group Fm-3m."]}, "run_times": {"this_property": ["HSE06 single point with band energies (2 atoms, 7×7×7 k-mesh, bands at 1 k-point): 3 s on 16 vCPUs (AMD EPYC).", "r²SCAN single point with independent-particle optics, 2 runs (2 atoms, 864 k-points): 2 s (1 k-point for the optics, 5 empty bands) and 4 s (6 empty bands, k·p interpolation between the k-points) on 4 vCPUs (AMD EPYC).", "Together these used 72 vCPU-seconds."]}}